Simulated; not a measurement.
{"material": "amorphous Nd₀.₆B₀.₄O₁.₀₉N₀.₂₇ on GaN", "family": "amorphous insulators on GaN and silicon carbide", "design": {"channel": "GaN", "host": "Nd", "guest": "B", "share": 0.4, "nitrogen": 0.2}, "what": "one cell of amorphous Nd₀.₆B₀.₄O₁.₀₉N₀.₂₇", "formula": "Nd27B18N13O48", "method": "Quenched from the melt with the learned potential PET-MAD, which also gave the vibrations, and relaxed with its cell in r²SCAN (our DFT code). The gap with vibrations is from one snapshot, so its difference from the gap at rest is noisy. A gap is at Γ. It passes over one filled level for every 20 anions, and up to as many empty ones that are spread over fewer than ten atoms. The optical permittivity is from r²SCAN in VASP.", "check_against_measurements": {"summary": "Barriers for holes were compared with 18 photoemission values from three groups, mostly of simple oxides on GaN. A change of insulator within one group's values was 0.63 eV off, against 1.03 eV for predicting no change, but among the metal oxides alone it was hardly better than predicting no change. Barriers for electrons failed the same check (1.6 eV off, no better than no change), and oxynitrides, the interface's own dipole and the other properties are unchecked.", "properties": {"barrier for holes": {"bar": "missed, with an error in a change of 0.63 eV, where 0.5 was allowed and predicting no change gives 1.03", "least_change_taken_as_resolved": "0.65 eV"}}, "failed": {"barrier for electrons": "an error in a change of 1.63 eV, against a bar of 0.50 and 1.60 for predicting no change"}}, "known_limit": "Against 12 measured cases on GaN and SiC, ten of this method's conduction edges were within about 0.8 eV, as often high as low. MgO's was about 3 eV too low, and that of an oxide of Al and Ti 1.5 eV too high. So a change in the barrier for electrons between insulators was no better than predicting none. Where our DFT code holds a lanthanide's 4f shell in the core, it uses pslibrary's PAW files with an added f projector. That projector was set by agreement with VASP, so a repeat in VASP isn't wholly independent.", "caveats": ["The learned potential treated Nd as La. DFT has Nd with its 4f shell in the core, so the edges leave out any 4f levels.", "By our own rule, a cell is partly crystallised if its cations' strongest Bragg peak is over half a perfect crystal's. Glassy ones have 0.15 to 0.4 of it, and some lie between.", "The hybrid's gaps of these glasses can miss those of real films by about 2 eV either way. Silica's is 9.9 eV against a measured 8.9 (Afanas'ev and Stesmans, 2000), and MgO's barriers on GaN are 2.3 eV for holes and 0.1 for electrons, against a measured 1.2 and 2.8 (Supardan and colleagues, 2019)."], "quench_ps": 14.1, "partly_crystallised": false, "density_g_cm3": 5.598, "optical_permittivity_zz": 3.874, "gap_ev": {"r2scan": 3.714, "hse06": 4.526, "dielectric_dependent_pbe0": 5.332, "dielectric_dependent_pbe0_with_vibrations": 5.39}, "cations": {"B": {"anions_around": 2.778, "median_bond_angstrom": 1.382}, "Nd": {"anions_around": 7.074, "median_bond_angstrom": 2.477}}, "largest_force_left_ev_angstrom": 0.04, "structure_from_learned_potential": {"lattice_angstrom": [[11.668, 0.0, 0.0], [0.0, 11.668, 0.0], [0.0, 0.0, 11.668]], "sites_fractional": [["O", 0.827, 0.3336, 0.9904], ["O", 0.9505, 0.6638, 0.8436], ["O", 0.6379, 0.7114, 0.6572], ["Nd", 0.2853, 0.8541, 0.0396], ["N", 0.3915, 0.622, 0.3225], ["O", 0.3296, 0.3449, 0.3153], ["Nd", 0.5877, 0.754, 0.2493], ["Nd", 0.8113, 0.5421, 0.9392], ["Nd", 0.5058, 0.4349, 0.3745], ["O", 0.6881, 0.9789, 0.6942], ["Nd", 0.1978, 0.5025, 0.2673], ["O", 0.4008, 0.5548, 0.5209], ["N", 0.5348, 0.797, 0.0587], ["Nd", 0.6379, 0.3285, 0.0768], ["Nd", 0.0602, 0.072, 0.2494], ["O", 0.7768, 0.4906, 0.361], ["B", 0.561, 0.9882, 0.3523], ["Nd", 0.9357, 0.8314, 0.061], ["O", 0.7018, 0.7519, 0.4255], ["O", 0.0029, 0.9771, 0.6241], ["B", 0.739, 0.5233, 0.2576], ["B", 0.384, 0.6455, 0.449], ["B", 0.3794, 0.8348, 0.3952], ["Nd", 0.4104, 0.1628, 0.1955], ["N", 0.6311, 0.3948, 0.5491], ["N", 0.414, 0.3425, 0.0512], ["B", 0.1925, 0.8724, 0.2914], ["O", 0.9157, 0.7259, 0.6546], ["O", 0.9063, 0.0349, 0.3799], ["N", 0.9638, 0.4763, 0.5577], ["B", 0.9928, 0.6873, 0.7372], ["O", 0.0505, 0.4213, 0.8735], ["O", 0.6215, 0.199, 0.9263], ["O", 0.4561, 0.2527, 0.7613], ["Nd", 0.0649, 0.8109, 0.5316], ["O", 0.1349, 0.3146, 0.3565], ["B", 0.2423, 0.271, 0.3466], ["N", 0.2003, 0.143, 0.1036], ["O", 0.6192, 0.4698, 0.9484], ["B", 0.0487, 0.5355, 0.5136], ["N", 0.2736, 0.0867, 0.8942], ["O", 0.7822, 0.8332, 0.2575], ["O", 0.9038, 0.7544, 0.4116], ["Nd", 0.5538, 0.8847, 0.5727], ["Nd", 0.7729, 0.069, 0.2527], ["B", 0.9361, 0.5437, 0.1663], ["B", 0.6202, 0.6176, 0.7275], ["O", 0.9206, 0.2279, 0.2177], ["O", 0.3162, 0.712, 0.9075], ["O", 0.6258, 0.5454, 0.2342], ["Nd", 0.803, 0.1161, 0.9025], ["O", 0.985, 0.209, 0.5388], ["B", 0.3075, 0.3799, 0.0667], ["Nd", 0.9816, 0.3134, 0.715], ["O", 0.7927, 0.2262, 0.727], ["O", 0.4491, 0.9969, 0.0337], ["O", 0.1263, 0.5948, 0.4624], ["Nd", 0.1698, 0.1058, 0.5481], ["N", 0.2027, 0.426, 0.074], ["O", 0.3848, 0.0349, 0.6261], ["O", 0.1666, 0.2313, 0.6895], ["O", 0.1277, 0.8756, 0.1939], ["Nd", 0.8322, 0.0734, 0.564], ["B", 0.5353, 0.9183, 0.0208], ["O", 0.4071, 0.8665, 0.7323], ["O", 0.108, 0.6833, 0.7132], ["O", 0.7512, 0.2381, 0.4468], ["O", 0.9007, 0.9377, 0.8789], ["Nd", 0.6233, 0.3484, 0.7641], ["O", 0.2185, 0.9205, 0.6614], ["B", 0.802, 0.7856, 0.3647], ["Nd", 0.0197, 0.2979, 0.0375], ["N", 0.7419, 0.7333, 0.9815], ["Nd", 0.932, 0.3339, 0.3842], ["O", 0.996, 0.1716, 0.8785], ["O", 0.6481, 0.0121, 0.4293], ["O", 0.5593, 0.2806, 0.2565], ["Nd", 0.2828, 0.3072, 0.8264], ["Nd", 0.4877, 0.0676, 0.8324], ["O", 0.5665, 0.0302, 0.2423], ["N", 0.6389, 0.9304, 0.9516], ["B", 0.6501, 0.809, 0.9965], ["O", 0.5165, 0.5928, 0.7722], ["Nd", 0.7727, 0.824, 0.7927], ["O", 0.1094, 0.8421, 0.9563], ["O", 0.9799, 0.6067, 0.079], ["O", 0.7183, 0.5502, 0.7432], ["O", 0.3029, 0.5039, 0.8277], ["O", 0.2642, 0.1567, 0.3585], ["Nd", 0.3319, 0.6693, 0.6979], ["B", 0.3345, 0.9401, 0.6727], ["Nd", 0.1383, 0.5935, 0.9255], ["B", 0.2367, 0.1155, 0.9987], ["O", 0.157, 0.9318, 0.3874], ["B", 0.3284, 0.7, 0.249], ["N", 0.477, 0.9039, 0.382], ["Nd", 0.4469, 0.5743, 0.9674], ["O", 0.8141, 0.5363, 0.1647], ["O", 0.9113, 0.0146, 0.1175], ["O", 0.9971, 0.4806, 0.2403], ["Nd", 0.0858, 0.9922, 0.8208], ["B", 0.6914, 0.3134, 0.5009], ["O", 0.2869, 0.6635, 0.1453], ["Nd", 0.7873, 0.5997, 0.5401], ["N", 0.3672, 0.7604, 0.4938], ["N", 0.3035, 0.8151, 0.2924]]}, "structure_after_r2scan": {"lattice_angstrom": [[11.461, 0.213, 0.263], [0.213, 11.332, -0.167], [0.263, -0.167, 11.523]], "sites_fractional": [["O", 0.8164, 0.3182, 0.0111], ["O", 0.9411, 0.6779, 0.8527], ["O", 0.6358, 0.7136, 0.6552], ["Nd", 0.2746, 0.8552, 0.0497], ["N", 0.391, 0.6119, 0.3194], ["O", 0.3427, 0.337, 0.3171], ["Nd", 0.6208, 0.7449, 0.2238], ["Nd", 0.8159, 0.5386, 0.9481], ["Nd", 0.5115, 0.4297, 0.3792], ["O", 0.6815, 0.9784, 0.6872], ["Nd", 0.2076, 0.5005, 0.2677], ["O", 0.3972, 0.5503, 0.5207], ["N", 0.5121, 0.7861, 0.0546], ["Nd", 0.6208, 0.333, 0.0711], ["Nd", 0.0426, 0.0635, 0.2494], ["O", 0.7788, 0.4867, 0.3677], ["B", 0.5655, 0.9801, 0.3337], ["Nd", 0.9199, 0.8374, 0.0597], ["O", 0.7069, 0.7534, 0.4201], ["O", 0.0071, 0.9821, 0.6275], ["B", 0.7458, 0.5129, 0.2612], ["B", 0.3834, 0.6425, 0.4473], ["B", 0.3844, 0.8306, 0.3863], ["Nd", 0.4109, 0.152, 0.1924], ["N", 0.6325, 0.4112, 0.5581], ["N", 0.407, 0.3323, 0.0518], ["B", 0.1848, 0.8673, 0.2951], ["O", 0.9146, 0.7341, 0.6602], ["O", 0.8877, 0.0367, 0.3775], ["N", 0.9706, 0.4815, 0.5693], ["B", 0.9887, 0.6959, 0.7444], ["O", 0.0046, 0.4393, 0.8875], ["O", 0.617, 0.1953, 0.9224], ["O", 0.4683, 0.2484, 0.7475], ["Nd", 0.0705, 0.8063, 0.5358], ["O", 0.145, 0.3316, 0.3703], ["B", 0.2486, 0.2718, 0.3534], ["N", 0.1966, 0.1233, 0.1019], ["O", 0.6183, 0.4801, 0.9479], ["B", 0.0595, 0.5362, 0.523], ["N", 0.2743, 0.088, 0.8808], ["O", 0.8116, 0.8057, 0.249], ["O", 0.9127, 0.7501, 0.4237], ["Nd", 0.5589, 0.8813, 0.5542], ["Nd", 0.7541, 0.1165, 0.2655], ["B", 0.9454, 0.5603, 0.1791], ["B", 0.6213, 0.6195, 0.7282], ["O", 0.9398, 0.2418, 0.2256], ["O", 0.3076, 0.72, 0.9018], ["O", 0.6301, 0.5268, 0.2344], ["Nd", 0.808, 0.1245, 0.9124], ["O", 0.9923, 0.2077, 0.5336], ["B", 0.2965, 0.3724, 0.0614], ["Nd", 0.9868, 0.3163, 0.7165], ["O", 0.799, 0.2342, 0.7289], ["O", 0.4322, 0.9991, 0.0394], ["O", 0.1379, 0.5949, 0.4688], ["Nd", 0.1746, 0.0985, 0.5457], ["N", 0.189, 0.4226, 0.0669], ["O", 0.3859, 0.0302, 0.6089], ["O", 0.1747, 0.2462, 0.6792], ["O", 0.1169, 0.8641, 0.2002], ["Nd", 0.8363, 0.0772, 0.5676], ["B", 0.5142, 0.9108, 0.0163], ["O", 0.418, 0.8679, 0.7248], ["O", 0.1079, 0.6885, 0.7197], ["O", 0.7606, 0.2458, 0.4509], ["O", 0.893, 0.9387, 0.8749], ["Nd", 0.6272, 0.3533, 0.7666], ["O", 0.2227, 0.9139, 0.6614], ["B", 0.8165, 0.7768, 0.3633], ["Nd", 0.0181, 0.2941, 0.0399], ["N", 0.7365, 0.7353, 0.0057], ["Nd", 0.9437, 0.3443, 0.3944], ["O", 0.004, 0.1737, 0.8755], ["O", 0.6328, 0.0262, 0.419], ["O", 0.5759, 0.2622, 0.2545], ["Nd", 0.2926, 0.3008, 0.815], ["Nd", 0.4972, 0.059, 0.8213], ["O", 0.5853, 0.012, 0.2195], ["N", 0.615, 0.9151, 0.9363], ["B", 0.6315, 0.7991, 0.9943], ["O", 0.5146, 0.5893, 0.7694], ["Nd", 0.7619, 0.8242, 0.7976], ["O", 0.102, 0.8413, 0.9608], ["O", 0.9856, 0.6245, 0.0893], ["O", 0.7268, 0.561, 0.7513], ["O", 0.2946, 0.5033, 0.8278], ["O", 0.2626, 0.1517, 0.3576], ["Nd", 0.3339, 0.6737, 0.6993], ["B", 0.3399, 0.9375, 0.6652], ["Nd", 0.1282, 0.6017, 0.9266], ["B", 0.2368, 0.1089, 0.9915], ["O", 0.1454, 0.9345, 0.3923], ["B", 0.335, 0.6941, 0.2441], ["N", 0.4882, 0.8881, 0.3589], ["Nd", 0.4334, 0.5775, 0.9659], ["O", 0.8243, 0.5362, 0.1697], ["O", 0.8849, 0.0352, 0.114], ["O", 0.0056, 0.5092, 0.2619], ["Nd", 0.0868, 0.9841, 0.8219], ["B", 0.6969, 0.3255, 0.5084], ["O", 0.2952, 0.6548, 0.139], ["Nd", 0.7931, 0.6075, 0.5433], ["N", 0.3701, 0.763, 0.4908], ["N", 0.3008, 0.8129, 0.2902]]}, "run_times": ["r²SCAN and HSE06 on the channel's crystal in our DFT code (4 atoms): 11 s on 16 vCPUs (Intel Xeon).", "melt, quench and vibrations of the glass with PET-MAD, 6 runs (106 atoms): 1,444 to 1,921 s each on 4 vCPUs (AMD EPYC).", "r²SCAN relaxation of the glass in our DFT code, 6 runs (106 atoms): 229 to 517 s each on 16 vCPUs (AMD EPYC, Intel Xeon).", "levels of the glass in our DFT code, once with HSE06 and twice with dielectric-dependent PBE0, 6 runs (106 atoms): 232 to 875 s each on 16 vCPUs (AMD EPYC, Intel Xeon).", "melt and quench of the insulator on the channel with PET-MAD, 10 runs (290 atoms): 1,197 to 2,632 s each on 16 vCPUs (AMD EPYC).", "r²SCAN relaxation of the stack in our DFT code, 10 runs (380 atoms): 529 to 1,975 s each on 16 vCPUs (AMD EPYC, Intel Xeon)."]}